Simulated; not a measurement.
{"formula": "PbCu2O2", "space_group": "C2/c", "property": "the gap and the moments in a hybrid functional", "method": {"name": "a hybrid functional, starting from the crystal as relaxed in r²SCAN", "program": "dft", "settings": {"hybrid": "r2SCANh"}, "run_in": "r²SCANh", "as_run": ["The DFT code calculated the crystal as relaxed in r²SCAN, with no atom moved, in r²SCANh, which has 10% exact exchange at every range, with the rest of exchange and correlation from r²SCAN."], "in_general": "Bands and any moments are made self-consistent in the hybrid from the ground state's magnetic order, with atoms held and without spin–orbit coupling. The less a crystal screens, the more exact exchange it needs. In our tests against 125 nonmagnetic solids' measured gaps, HSE06 was mostly nearer where PBE0 gave under 5 eV, which averaged 0.5 too wide. PBE0 was nearer above. Beyond 6.5 eV both fell short. The DFT code gives the levels and the moments, and our own scripts find the band edges among them.", "caveats": ["Spin–orbit coupling, which is left out, may narrow this gap. In our tests on 186 insulators with lead, pooled over methods from PBE and r²SCAN to hybrids and G₀W₀, it took 0.3 eV off the gap in the median, and up to 1.4."]}, "notes": ["The DFT code calculated the crystal as relaxed in r²SCAN, with no atom moved, in r²SCANh, which has 10% exact exchange at every range, with the rest of exchange and correlation from r²SCAN."], "structure": {"cell": {"a": 8.125, "b": 8.349, "c": 6.013, "beta": 132.51}, "sites": [["Pb", "4e", 0, 0.3769, 0.25], ["Cu", "4a", 0, 0, 0], ["Cu", "4c", 0.25, 0.25, 0], ["O", "8f", 0.1709, 0.1803, 0.2074]], "relaxed_in": "r²SCAN", "starting_structure": "a measured one from the Crystallography Open Database"}, "values": {"band_gap_by_r²SCANh_in_eV": 1.48}, "notes_on_the_results": {"notes": ["Band gap (r²SCANh): 1.48 eV, indirect, from the zone-boundary point k = (0.5, 0.5, −0.5) to the zone-boundary point k = (0, 1, 0). The least direct gap is 1.60 eV, at the zone-boundary point k = (0, 1, 0). Spin–orbit coupling, which is left out, may narrow this gap. In our tests on 186 insulators with lead, pooled over methods from PBE and r²SCAN to hybrids and G₀W₀, it took 0.3 eV off the gap in the median, and up to 1.4. r²SCAN's own gap is 0.85 eV, and its least direct gap is 0.99 eV. Here k is in the reciprocal axes of the conventional cell."]}, "run_times": {"this_calculation": ["r²SCANh single point (10 atoms, 5×5×5 k-mesh): 22 s on 16 vCPUs (AMD EPYC).", "r²SCANh single point with band energies (10 atoms, 5×5×5 k-mesh, bands at 7 k-points): 52 s on 16 vCPUs (AMD EPYC).", "Together these used 20 vCPU-minutes."]}}